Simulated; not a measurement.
{"formula": "LaZrCu2", "space_group": "P4/mmm", "property": "plasma frequency and Fermi velocity", "method": {"name": "r²SCAN", "program": "The DFT code and BoltzTraP2 26.3.1", "known_error": "In our tests on 28 metals, its plasma frequencies missed the measured ones by 13% in the median and were mostly too high, most of all in the magnets Fe and FeSn, at 1.7 and 2.6 times the measured."}, "notes": ["BoltzTraP2 interpolated the bands from 234 irreducible k-points. The sums over the Fermi surface are at 300 K, without spin–orbit coupling. The plasma frequency is Drude's, unscreened. All electrons are taken to have one mean free path λ, which isn't calculated. Correlations that make electrons heavier are left out.", "These are the figures of the magnetic order that is given, and can change much with that order."], "caution": "The crystal's structure or ground state is in some doubt; see the notes after the results.", "structure": {"cell": {"a": 3.383, "c": 7.133}, "sites": [["La", "1a", 0, 0, 0], ["Zr", "1b", 0, 0, 0.5], ["Cu", "2h", 0.5, 0.5, 0.3066]], "relaxed_in": "r²SCAN", "starting_structure": "a calculated one from the Alexandria database"}, "values": {"plasma_frequency_eV": 4.82, "rms_fermi_velocity_1e5_m_per_s": 4.62, "resistivity_times_mean_free_path_1e-16_ohm_m2": 10.9, "lowest_plasma_frequency_eV": 4.39, "highest_plasma_frequency_eV": 5.02, "resistivity_times_mean_free_path_along_best_axis_1e-16_ohm_m2": 9.81, "resistivity_times_mean_free_path_along_worst_axis_1e-16_ohm_m2": 14.0, "spin_polarisation_of_current_percent": -6}, "ground_state": {"method": "r²SCAN", "program": "dft", "energy_above_hull_meV_per_atom": 73, "magnetic_order": "ferromagnetic"}, "notes_on_the_results": {"notes": ["The plasma frequency is 5.02 eV in the ab plane and 4.39 along c, with a root mean square of 4.82.", "The resistivity times λ is 9.81 × 10⁻¹⁶ Ω m² in the ab plane and 14.0 along c, with a harmonic mean of 10.9.", "The mean plasma frequency is 3.30 eV for the majority spin and 3.51 eV for the minority spin, which add in squares. In these sums the two spins have 0.57 and 0.28 states per eV and atom, with root-mean-square velocities of 3.86 and 5.89 × 10⁵ m/s. With one relaxation time, the current's spin polarisation is 6%, in favour of the minority spin.", "The remaining notes are on the crystal's structure and ground state.", "DFT often gives a metal weak moments that the real one lacks, so this one's may not be real."]}, "run_times": {"this_property": ["r²SCAN single point with band energies, 3 runs (4 atoms, 2,700 k-points, spin-polarised): from 9 s (bands at 105 k-points) to 23 s (bands at 234 k-points) on 16 vCPUs (AMD EPYC), summing to 46 s.", "BoltzTraP2, band interpolation and Boltzmann transport, 2 runs (4 atoms, 8 bands): 12 s (105 irreducible k-points) and 12 s (234 irreducible k-points) on 4 vCPUs (Intel Xeon).", "Together these used 14 vCPU-minutes."]}}